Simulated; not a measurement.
{"fragment": "CH2N", "formula": "CH2N", "face": "Mo(110)", "about": "Part of a network of reactions for the thermal atomic layer deposition of Mo on itself. The slab was cut from the crystal at rev-vdW-DF2's lattice (a = 3.149 Å), and is 6.7 Å thick, with its lowest 50% of atoms held. In rev-vdW-DF2's tests of this slab with Cl, CO and an adatom, a finer k-mesh than the energies' moved an energy of adsorption by up to 0.03 eV (1.5%), a wider cell (where the site was the same) by 0.02 eV (0.8%), and more held layers by 0.02 eV (0.9%), where the percentages are of those energies' mean size. ", "method": "Plane-wave PAW DFT. rev-vdW-DF2 made the structures and vibrations, from starts that learned potentials proposed, and r²SCAN+rVV10, optB88-vdW and RPBE are single points on those structures. optB88-vdW is close kin to rev-vdW-DF2, so their agreement shows little, and RPBE has no dispersion, so it binds large fragments too weakly. A star marks what is adsorbed. Each fragment is alone in its cell on a clean face, where a film that grows is crowded and rough. Energies are electronic, with no zero-point energy unless they say so. The slab is Mo64, with its lowest 32 atoms held, in a cell of 1.12 nm² by 22.5 Å, with a dipole correction. Its k-mesh is 2×2 shifted for structures and 3×3 for energies, which are extrapolated from a Gaussian smearing of 0.2 eV. Each energy had a search for lower electronic states. rev-vdW-DF2's also tested for a magnet, and the other methods have spin only where it found one. Free molecules and solids were relaxed in rev-vdW-DF2 too, in cells and meshes of their own, and each method has one cutoff for them and the slab. Atoms count as bonded within 1.22 times the sum of their covalent radii plus 0.1 Å, and hollows of different stacking aren't told apart. Wavenumbers are with the slab held still, so by the reduced mass the stretch of a bond to one of its atoms is too low, by up to about half where that atom is much the lighter.", "search": "The learned potential PET-MAD relaxed 40 starts, which were made by docking it at random sites. It then tried 16 changes to the lowest. Another learned potential relaxed 96 more starts. DFT relaxed 3 of the proposed structures.", "known_errors": ["Against 9 binding energies of H, O and small molecules on Ru, Rh and Ir, derived from measurements, the mean absolute error was 0.33 eV (29% of the mean size) in rev-vdW-DF2, 0.49 (43%) in r²SCAN+rVV10, 0.33 (29%) in optB88-vdW and 0.29 (25%) in RPBE. In rev-vdW-DF2, all of them were too strong. RPBE's error is mostly that of NH₃ and two alkanes, which it binds too weakly or not at all. In rev-vdW-DF2, 7 differences between them of over 0.2 eV (0.61 on average) were 25% off, and 100% had the right sign. So rev-vdW-DF2 missed our pass mark (0.2 eV and 25%, with differences under 50% off and 85% right in sign). Trends between faces are barely tested. No measured case had a halogen, a precursor or a large ligand, or was on Mo or a compound.", "A random 75 early fragments were searched again, about three times as hard and from another seed. In rev-vdW-DF2 that found a state over 0.1 eV lower (3% of a mean formation energy) in 6 of them, by at most 0.8 eV. The larger ones among them had had about 50 to 65 starts on PET-MAD, where later ones have 112."], "formation_energy_eV": {"reaction": "CH4(g) + NH3(g) → CH2N* + 2.5 H2(g)", "rev-vdW-DF2": -0.14, "r²SCAN+rVV10": -0.02, "optB88-vdW": -0.18, "RPBE": 0.64, "range": "0.82 eV, 335% of their mean size (0.16 eV without RPBE)", "signs": "differ, but only by RPBE's"}, "in_rev-vdW-DF2": {"bonded": "C to 1 Mo; N to 3 Mo", "bonds_to_the_slab_Å": {"C1–Mo(s)": [2.27], "N4–Mo(s)": [2.04, 2.08, 2.18]}, "own_bonds_Å": {"C1–H2": 1.09, "C1–H3": 1.1, "C1–N4": 1.38}, "bader_charge_e": -0.99, "bader_charges_e": {"C1": 0.21, "H2": 0.04, "H3": 0.03, "N4": -1.27}, "work_function_eV": {"clean": 4.84, "with_it": 4.67}, "d_band_centre_of_the_bonded_atoms_when_clean_eV": -0.21, "largest_move_of_a_slab_atom_Å": 0.13, "wavenumbers_cm-1": "140 253 373 394 449 602 831 1091 1197 1426 2967 3054", "poses_and_their_eV_above_it_on_the_structures_mesh": [["C to 1 Mo; N to 3 Mo", 0.0], ["C to 2 Mo; N to 3 Mo", 0.02], ["C to 1 Mo; N to 3 Mo", 0.15]], "structure_Å": "C1 0.00 0.00 2.25; H2 0.94 0.05 2.81; H3 -0.89 0.34 2.79; N4 -0.15 -1.04 1.35; Mo(s) 0.19 0.72 0.10; Mo(s) 1.22 -1.91 0.06; Mo(s) -1.57 -1.79 0.09"}, "run_times": ["a search for a fragment's poses with the learned potential PET-MAD (68 atoms): 83 s on 16 vCPUs (AMD EPYC).", "relaxations with a learned potential, and not DFT (68 atoms): 8 s on one shared H100.", "rev-vdW-DF2 relaxation of a slab, 4 runs (64 to 68 atoms): 29 to 81 s each on 16 vCPUs (AMD EPYC).", "rev-vdW-DF2 single point on a slab, with a search for lower electronic states, 4 runs (64 to 68 atoms): 19 to 242 s each on 16 vCPUs (AMD EPYC).", "r²SCAN+rVV10 single point on a slab, with a search for lower electronic states, 2 runs (64 to 68 atoms): 103 to 123 s each on 16 vCPUs (AMD EPYC).", "optB88-vdW single point on a slab, with a search for lower electronic states, 2 runs (64 to 68 atoms): 36 to 37 s each on 16 vCPUs (AMD EPYC).", "RPBE single point on a slab, with a search for lower electronic states, 2 runs (64 to 68 atoms): 32 s each on 16 vCPUs (AMD EPYC).", "rev-vdW-DF2 force constants of an adsorbate by finite differences in the DFT code (68 atoms): 265 s on 16 vCPUs (AMD EPYC)."]}